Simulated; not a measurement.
{"formula": "TiCoRhZn", "space_group": "F-43m", "property": "plasma frequency and Fermi velocity", "method": {"name": "r²SCAN", "program": "The DFT code and BoltzTraP2 26.3.1", "known_error": "In our tests on 28 metals, its plasma frequencies missed the measured ones by 13% in the median and were mostly too high, most of all in the magnets Fe and FeSn, at 1.7 and 2.6 times the measured."}, "notes": ["BoltzTraP2 interpolated the bands from 468 irreducible k-points. The sums over the Fermi surface are at 300 K, without spin–orbit coupling, averaged over magnetic domains. The plasma frequency is Drude's, unscreened. All electrons are taken to have one mean free path λ, which isn't calculated. Correlations that make electrons heavier are left out.", "These are the figures of the magnetic order that is given, and can change much with that order.", "The remaining notes are on the crystal's structure and ground state.", "r²SCAN puts the magnetic metals Cr, Fe and Co too low in energy beside many of their compounds, so one that has been made can seem unstable, most of all where that element is among its competing phases.", "r²SCAN can give a metal moments that are too large, or that the real one lacks, and can choose the wrong order."], "values": {"plasma_frequency_eV": 2.62, "rms_fermi_velocity_1e5_m_per_s": 3.88, "resistivity_times_mean_free_path_1e-16_ohm_m2": 30.2}, "structure": {"cell": {"a": 5.923}, "sites": [["Ti", "4a", 0, 0, 0], ["Co", "4c", 0.25, 0.25, 0.25], ["Rh", "4d", 0.75, 0.75, 0.75], ["Zn", "4b", 0.5, 0.5, 0.5]], "relaxed_in": "r²SCAN", "starting_structure": "a calculated one from the Open Quantum Materials Database"}, "ground_state": {"method": "r²SCAN", "program": "dft", "energy_above_hull_meV_per_atom": 34, "magnetic_order": "antiferromagnetic"}, "notes_on_the_results": {"notes": ["On their own k-mesh, these sums have 0.23 states per eV and atom at the Fermi level."]}, "run_times": {"this_property": ["r²SCAN single point with band energies, 5 runs (8 atoms, 864 k-points, spin-polarised): from 19 s (bands at 84 k-points) to 34 s (bands at 320 k-points) on 16 vCPUs (AMD EPYC), summing to 2.2 min.", "BoltzTraP2, band interpolation and Boltzmann transport, 3 runs (8 atoms, 12 bands): from 4 s (84 irreducible k-points) to 6 s (468 irreducible k-points) on 4 vCPUs (AMD EPYC), summing to 15 s.", "Together these used 37 vCPU-minutes."]}}